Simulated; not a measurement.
{"formula": "CdMnV2O7", "space_group": "C2", "property": "refractive index and optical absorption", "method": {"name": "r²SCAN+U by independent particles, moved to HSE06's gap, without excitons, local fields, phonons or spin–orbit coupling", "program": "dft", "known_error": "We have no test on magnets, and in our tests on 54 other crystals with direct gaps over 1.2 eV, it missed the refractive index measured below the gap by 3% on average."}, "notes": ["In a magnet one shift for all transitions is crude, and those within an ion's own shell, which colour many such crystals, are missing.", "The onsets share the error of HSE06's gap. In our tests on 44 magnetic insulators of 3d metals, HSE06 missed the measured gap, mostly an edge of absorption, by 0.7 eV on average, and was usually too wide.", "The remaining notes are on the crystal's structure and ground state.", "In our tests on oxides of divalent Mn or Ni, the gap in r²SCAN with a U was mostly too narrow, by up to 1.8 eV.", "r²SCAN+U can choose the wrong magnetic order, or give one to a crystal that really has none."], "values": {"refractive_index_at_long_wavelengths": 2.16, "electronic_permittivity": 4.69, "refractive_index_at_589_nm": 2.3, "refractive_index_at_589_nm_by_polarisation": {"at 8° from a": 2.21, "along b": 2.33, "nearly perpendicular to the ab plane": 2.35}, "birefringence_at_long_wavelengths": 0.124, "birefringence_at_589_nm": 0.138, "abbe_number": 9.1, "onset_of_direct_absorption_at_1_per_μm_eV": 2.98, "onset_above_band_gap_eV": 0.06, "onset_of_direct_absorption_at_10_per_μm_eV": 3.09, "direct_absorption_at_589_nm_per_μm": 0, "efficiency_of_an_ideal_solar_cell_0.5_μm_thick_by_direct_absorption_percent": 4.6}, "structure": {"cell": {"a": 6.913, "b": 8.828, "c": 4.96, "beta": 103.27}, "sites": [["Cd", "2a", 0, 0, 0], ["Mn", "2a", 0, 0.3853, 0], ["V", "4c", 0.2284, 0.7026, 0.4069], ["O", "2b", 0, 0.7295, 0.5], ["O", "4c", 0.1006, 0.1985, 0.284], ["O", "4c", 0.2161, 0.5393, 0.2262], ["O", "4c", 0.2471, 0.3553, 0.7945]], "relaxed_in": "r²SCAN+U (U = 1.7 eV on Mn and 1 eV on V)", "starting_structure": "a calculated one from the Open Quantum Materials Database"}, "ground_state": {"method": "r²SCAN+U", "program": "dft", "energy_above_hull_meV_per_atom": 1, "magnetic_order": "antiferromagnetic"}, "notes_on_the_results": {"notes": ["Every transition is moved up by 0.92 eV, which makes the least direct gap 2.98 eV, as in HSE06. The band gap in HSE06 is 2.93 eV, and without phonons nothing is absorbed between the two.", "The transition across r²SCAN+U's least direct gap is weak: its Kane energy 2|p|²/m is 0.07 eV, as a mean over polarisations. No transition at that point up to 3.0 eV higher has a mean Kane energy of 1 eV.", "The polarisations' onsets lie close together: their spread, from where one reaches 1 per μm to where all do, is 0.07 eV.", "Up to 10 eV, the mean ε₂, smoothed by 0.1 eV, has peaks of 3.9 at 3.3 eV, 4.9 at 5.7 eV and 5.2 at 8.0 eV.", "Sunlight (AM1.5G) offers 2.3 mA/cm² above the band gap of 2.93 eV, of which a film 500 nm thick on a mirror, with no reflection at its front, absorbs 1.9 by direct transitions. With only the radiative loss of a perfect absorber with that gap, a film's efficiency would be 4.6%."]}, "run_times": {"this_property": ["HSE06 single point with band energies (22 atoms, 30 k-points, bands at 7 k-points, spin-polarised): 37 s on 16 vCPUs (AMD EPYC).", "r²SCAN+U single point with independent-particle optics (22 atoms, 144 k-points, 198 bands, k·p interpolation between the k-points, spin-polarised): 3.7 min on 16 vCPUs (Intel Xeon).", "r²SCAN+U single point with independent-particle optics (22 atoms, 144 k-points, 1 k-point for the optics, 62 empty bands, spin-polarised): 2.9 min on 16 vCPUs (Intel Xeon).", "Together these used 1.9 vCPU-hours."]}}